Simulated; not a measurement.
{"title": "The residual resistivity of WSi2 (C11b) with vacancies on sites of W, 12.2 for each 100 of all its sites, which is 37% of its W sites", "composition, at.%": {"W": 24.1, "Si": 75.9}, "the perfect crystal": "WSi2 (C11b), I4/mmm (139)", "series": ["The residual resistivity of WSi2 (C11b) with vacancies on sites of W", "The residual resistivity of WSi2 (C11b) with defects, about 12 for each 100 of all the crystal's sites", "The residual resistivity of silicides with vacancies on sites of the other element, about 12 for each 100 of all the crystal's sites"], "method": "The Kubo–Greenwood formula, summed by our own script on the levels and velocities of plane-wave PAW DFT in VASP 6.6.1, in r²SCAN, PBEsol and LDA, all on structures that PBEsol relaxed at 400 eV on 2×2×2 k-points. Each method has one self-consistent run on each cell, on 8 other inequivalent k-points, at 400 eV, with a Gaussian smearing of 0.1 eV and the PBE PAW datasets Si and W. The runs have no spin, and no moments were tried. A periodic cell conducts perfectly by itself, so each one's conductivity, as a mean over directions, was summed with an added scattering rate η of 0.1 to 0.5 eV (a Lorentzian's half width), and fitted to 1/(ρ + aη) + cη. The result is the cells' mean ρ, and the extrapolation is our own. The atoms are at rest, so it leaves out phonons, as well as grain boundaries, surfaces, spin–orbit coupling and localisation beyond the cell.", "structures found by": "Three supercells of different shapes each had 63 W and 126 Si sites. In each, 23 random W atoms were taken out. Each cell was shaken and relaxed on the learned potential PET-MAD, and PBEsol then relaxed its atoms and its cell. The disorder is frozen in, and wasn't annealed. We didn't calculate whether the crystal would hold so much, or would hold it in this form, so a real film may instead have other defects, clusters or a second phase.", "our tests": "We compared about 680 of our results with about 3 defects for each 100 sites, in PBEsol, with the dilute limit by another method and program, which they needn't match exactly. In hosts with ample carriers, about 530 defects with no spin gave a median of 0.99 times that limit, with four fifths between 0.78 and 1.22 times, and all between 0.3 and 2.5. Another 70 weak scatterers, whose limit is under 5 µΩ·cm, gave 0.8 to 2.3 times, and 34 that were run with spin 0.2 to 1.9. In semimetals and other hosts with few carriers, 46 gave 0.1 to 3.3 times. That leaves out the cases that we call unresolved and ten whose guests lay in another place, and no larger amount was compared. The functionals share these errors, so their spread is no bound on them.", "lab check": "This method narrowly passed its lab check on crystals. r²SCAN (or PBEsol, for three with moments) was off by a factor of 1.32 on average, where our limit for passing is 1.35, against the measured residual resistivities of 21 crystals with 2 to 26% of vacancies or solutes. It gave 0.6 to 1.3 times the measured value, but 3.5 times for one nitride whose perfect crystal is unstable. It put in the right order all ten pairs that differ only in amount, and whose measured values differ by over 20%. None had interstitials or exchanged atoms, and none was of NiAl, TiN, Ru, Mo, Rh or Ir.", "doubts": ["Some of these results are doubtful; see the notes after them."], "results": {"r²SCAN": {"the residual resistivity, in µΩ·cm": 477, "the same from each cell alone, µΩ·cm": [356, 381, 692], "the same from η of 0.2 to 0.6 eV, µΩ·cm": 448, "the same for the perfect crystal, which should give zero, µΩ·cm": 1.3, "states at the Fermi level, per eV and atom": 0.2, "the perfect crystal's states there": 0.069}, "PBEsol": {"the residual resistivity, in µΩ·cm": 425, "the same from each cell alone, µΩ·cm": [331, 347, 595], "the same from η of 0.2 to 0.6 eV, µΩ·cm": 397, "the same for the perfect crystal, which should give zero, µΩ·cm": 1.2, "states at the Fermi level, per eV and atom": 0.22, "the perfect crystal's states there": 0.073}, "LDA": {"the residual resistivity, in µΩ·cm": 419, "the same from each cell alone, µΩ·cm": [328, 342, 587], "the same from η of 0.2 to 0.6 eV, µΩ·cm": 392, "the same for the perfect crystal, which should give zero, µΩ·cm": 1.2, "states at the Fermi level, per eV and atom": 0.22, "the perfect crystal's states there": 0.074}}, "the methods' range, as % of their mean": 13, "the resistivity over the number of defects for each 100 of all the sites, µΩ·cm": {"r²SCAN": 39, "PBEsol": 35, "LDA": 34}, "each element's rough share of the states at the Fermi level within the atoms' spheres, in r²SCAN, %": {"W": 60, "Si": 40}, "the relaxed cells, in PBEsol": {"density, g/cm³": 7.42, "the perfect crystal's density, g/cm³": 9.95, "swelling over the perfect crystal with as many sites, % by volume (unsure by 0.5 points or more)": -3.4, "the largest principal strain of any cell against the perfect crystal, at equal volumes, % (unsure by up to 2 points)": 3.2, "rms move of the atoms from their sites, Å": 0.33, "shortest and typical distance from an atom of the first element to the nearest of the second, Å": {"W–W": [3.03, 3.11], "W–Si": [2.46, 2.53], "Si–Si": [2.24, 2.5]}}, "the first cell": {"vectors, Å": [[-11.111, 4.684, 3.965], [6.276, 9.279, 7.834], [1.596, 7.767, -11.819]], "atoms, Å": [["Si", 2.03, 8.19, -8.81], ["Si", 1.29, 7.22, -6.63], ["Si", -1.67, 10.72, -9.15], ["Si", -1.59, 10.82, -6.6], ["Si", -1.64, 4.63, -1.23], ["Si", -1.64, 4.59, 1.36], ["Si", -0.08, 5.81, -5.18], ["Si", -0.05, 5.94, -2.7], ["Si", 1.58, 10.82, -9.19], ["Si", 1.72, 10.72, -6.62], ["Si", 1.58, 4.62, -1.24], ["Si", 1.57, 4.67, 1.35], ["Si", -6.23, 12.4, -5.28], ["Si", -6.37, 12.44, -2.64], ["Si", -6.32, 6.26, 2.63], ["Si", -4.68, 13.99, -6.54], ["Si", -4.74, 7.83, -1.29], ["Si", -4.74, 7.88, 1.3], ["Si", -3.09, 9.32, -5.21], ["Si", -3.1, 9.26, -2.63], ["Si", -3.01, 12.51, -5.21], ["Si", -3.16, 12.41, -2.62], ["Si", -3.05, 6.34, 2.67], ["Si", -3.01, 6.31, 5.21], ["Si", -1.4, 7.84, -1.32], ["Si", -1.46, 7.87, 1.2], ["Si", 0.11, 9.22, -5.23], ["Si", 0.31, 9.44, -2.66], ["Si", 0.29, 12.14, -5.19], ["Si", -0.33, 12.82, -2.87], ["Si", -0.08, 6.28, 2.66], ["Si", -0.04, 6.22, 5.25], ["Si", 1.57, 7.5, -1.47], ["Si", 1.52, 7.95, 1.22], ["Si", 3.14, 9.24, -5.22], ["Si", 3.16, 9.29, -2.88], ["Si", 3.13, 12.44, -5.19], ["Si", 3.44, 12.81, -2.74], ["Si", 3.14, 6.21, 2.64], ["Si", 4.73, 13.9, -6.51], ["Si", -7.89, 10.65, -1.35], ["Si", -7.88, 10.61, 1.25], ["Si", -6.4, 15.44, -5.2], ["Si", -6.51, 15.37, -2.72], ["Si", -6.31, 9.34, 2.74], ["Si", -6.34, 9.3, 5.33], ["Si", -4.81, 10.77, -1.34], ["Si", -4.78, 10.79, 1.31], ["Si", -3.08, 15.47, -5.16], ["Si", -3.08, 15.48, -2.59], ["Si", -2.96, 9.41, 2.76], ["Si", -3.24, 9.4, 5.33], ["Si", -1.52, 10.87, -1.36], ["Si", -1.35, 10.9, 1.07], ["Si", -0.11, 15.56, -5.17], ["Si", -0.14, 15.57, -2.69], ["Si", -0.39, 9.23, 2.98], ["Si", -0.01, 9.18, 5.43], ["Si", 0.92, 11.29, -1.12], ["Si", 1.54, 10.51, 1.23], ["Si", 3.34, 15.6, -5.16], ["Si", 2.49, 16.14, -2.51], ["Si", 3.12, 9.31, 2.64], ["Si", 3.13, 9.39, 5.16], ["Si", 4.3, 10.61, -1.23], ["Si", 4.61, 10.82, 1.25], ["Si", 4.36, 7.96, 6.62], ["Si", 6.71, 15.94, -2.97], ["Si", -6.42, 12.48, 2.61], ["Si", -6.44, 12.55, 5.21], ["Si", -4.75, 13.97, -1.26], ["Si", -4.75, 13.99, 1.25], ["Si", -4.9, 16.49, -1.23], ["Si", -5.24, 16.4, 1.18], ["Si", -4.87, 10.93, 6.6], ["Si", -3.3, 18.73, -2.53], ["Si", -3.23, 12.42, 2.61], ["Si", -3.16, 12.39, 5.23], ["Si", -1.61, 14.1, -1.24], ["Si", -1.28, 13.73, 1.22], ["Si", -1.6, 17.6, -1.12], ["Si", -1.81, 17.12, 1.2], ["Si", -1.61, 10.82, 6.6], ["Si", -1.49, 10.76, 9.06], ["Si", -0.2, 12.21, 2.78], ["Si", -0.11, 12.38, 5.25], ["Si", 1.52, 13.82, -1.44], ["Si", 1.24, 13.92, 1.26], ["Si", 0.86, 16.91, -0.9], ["Si", 1.81, 17.27, 1.26], ["Si", 1.49, 10.77, 6.57], ["Si", 3.04, 18.48, -2.73], ["Si", 3.04, 12.47, 2.58], ["Si", 3.1, 12.46, 5.19], ["Si", 4.8, 14.14, -1.37], ["Si", 4.65, 13.97, 1.07], ["Si", 4.85, 16.72, -1.28], ["Si", -1.63, 7.71, -6.61], ["Si", 4.74, 10.81, 6.51], ["Si", -0.04, 9.13, -10.55], ["Si", 6.23, 12.58, 2.52], ["Si", -0.02, 3.3, -2.68], ["Si", -4.75, 14.05, 6.54], ["Si", -4.8, 14.01, 9.18], ["Si", -3.19, 15.65, 2.56], ["Si", -3.21, 15.71, 5.16], ["Si", -1.43, 20.02, -1.32], ["Si", -8.23, 11.28, -6.62], ["Si", -1.67, 14.05, 6.54], ["Si", -7.92, 4.74, 1.33], ["Si", -0.19, 15.63, 2.58], ["Si", -0.14, 15.66, 5.19], ["Si", -4.62, 10.79, -9.16], ["Si", -4.7, 10.82, -6.59], ["Si", -4.8, 4.72, -1.31], ["Si", -4.73, 4.7, 1.34], ["Si", 3.07, 15.39, 2.6], ["Si", -3.12, 6.15, -2.63], ["Si", -3.36, 18.64, 2.36], ["Si", -9.51, 9.26, -3.0], ["Si", -9.55, 6.24, 2.63], ["Si", -9.57, 6.13, 5.11], ["Si", -7.97, 8.1, -1.22], ["Si", -7.92, 7.98, 1.29], ["Si", -6.39, 9.2, -5.35], ["Si", -6.41, 9.19, -2.85], ["W", -3.21, 3.03, 0.03], ["W", -0.01, 3.08, 0.02], ["W", -7.88, 4.66, 3.93], ["W", -6.35, 6.32, 0.01], ["W", -4.71, 7.77, -3.97], ["W", -4.71, 4.68, 3.95], ["W", -3.16, 6.23, 0.03], ["W", -1.55, 7.65, -3.97], ["W", -0.01, 9.25, -7.87], ["W", 0.03, 12.39, -7.86], ["W", -0.01, 6.17, 0.03], ["W", 1.59, 7.56, -4.0], ["W", 3.16, 12.36, -7.9], ["W", -7.94, 10.91, 3.98], ["W", -7.86, 10.87, -4.03], ["W", -7.91, 7.77, 4.0], ["W", -4.7, 10.84, -3.97], ["W", -4.71, 7.79, 3.97], ["W", -3.1, 9.35, 0.0], ["W", -1.53, 10.81, -3.95], ["W", 1.55, 7.73, 3.95], ["W", 4.7, 7.8, 3.96], ["W", -6.35, 12.3, -0.01], ["W", -4.72, 13.97, -3.92], ["W", -4.8, 17.07, -3.86], ["W", -4.78, 10.9, 3.98], ["W", -3.16, 12.42, -0.01], ["W", -1.69, 17.17, -3.87], ["W", 1.58, 14.13, -3.96], ["W", 1.48, 10.8, 3.92], ["W", 2.98, 12.36, -0.02], ["W", 4.7, 10.94, 3.87], ["W", 6.16, 12.38, -0.19], ["W", -4.83, 14.02, 3.92], ["W", -3.23, 12.46, 7.88], ["W", -1.67, 14.02, 3.9], ["W", -0.07, 12.45, 7.84], ["W", 1.45, 13.96, 3.92], ["W", 2.96, 15.44, -0.04], ["W", -3.24, 15.65, 7.84]]}, "notes_on_the_results": {"doubts": ["In r²SCAN, PBEsol and LDA the cells differ so much that the value is over 15% unsure.", "Above about 300 µΩ·cm, localisation and the functionals' too small gaps matter, so the true value may be far higher.", "The perfect crystal has few or slow carriers, which so few k-points sample poorly, so with few or weak defects the value may be off severalfold.", "In the relaxation up to 15 of a cell's atoms on sites moved by over 0.6 Å, so many of its defects may have changed their form, and the name says only how they began.", "A cell changed its shape by 3%, which a film's surroundings might not allow."]}, "run_times": ["relaxations with the learned potential PET-MAD, and not DFT, 4 runs (166 to 189 atoms): 39 to 162 s each on 4 vCPUs (AMD EPYC).", "PBEsol relaxation, in VASP, 8 runs (166 to 189 atoms): 219 to 3,127 s each on 32 vCPUs (AMD EPYC).", "r²SCAN single point with optical matrix elements, in VASP, 6 runs (166 to 189 atoms): 702 to 1,517 s each on 32 vCPUs (AMD EPYC, Intel Xeon).", "PBEsol single point with optical matrix elements, in VASP, 6 runs (166 to 189 atoms): 388 to 1,792 s each on 32 vCPUs (AMD EPYC, Intel Xeon).", "LDA single point with optical matrix elements, in VASP, 6 runs (166 to 189 atoms): 657 to 898 s each on 32 vCPUs (AMD EPYC)."]}